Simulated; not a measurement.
{"step": "H in the O vacancy + H on a nearby anion → the vacancy + H₂, in a cell of charge +2", "site": "a vacancy of O", "place": "1.0 Å into the β-Ga₂O₃ from interface 1, β-Ga₂O₃(-201) under amorphous SiO₂", "stack": "amorphous SiO₂ on β-Ga₂O₃(-201)", "series": ["the reactions of one O vacancy (at O124, a vacancy of O) in a stack of amorphous SiO₂ on β-Ga₂O₃(-201), by the reagent", "the step H in the O vacancy + H on a nearby anion → the vacancy + H₂, in a cell of charge +2, at the O vacancy of amorphous SiO₂ in a stack of amorphous SiO₂ on β-Ga₂O₃(-201), by its depth at interface 1, β-Ga₂O₃(-201) under amorphous SiO₂"], "model": "The clean cell has 249 atoms and is 10.6 × 10.6 Å in the plane. It repeats 14 Å of β-Ga₂O₃ and 13 Å of amorphous SiO₂, with no vacuum. The periodic stack has 14 Å of β-Ga₂O₃(-201), at its own lattice, and 13 Å of amorphous SiO₂, with two abrupt interfaces and no hydrogen. The glass was melted and quenched between the crystal's faces, with springs to keep the crystal whole, on the learned potential NEP89, and then annealed on the learned potential PET-MAD, while a restraint kept the layers from polarising along the normal. This one was chosen from 8 that r²SCAN relaxed, by their energies, gaps, built-in fields and odd coordinations. r²SCAN aged it by keeping whichever of 210 local disturbances lowered it, and relaxed its atoms and its period. In r²SCAN its highest filled orbital is a tail state, mostly on one O atom. It is one model of many possible local structures. In HSE06 the clean stack has filled states on O up to 0.4 eV over the crystal's valence edge, which can take a hole from a defect.", "method": "Plane-wave PAW DFT in our DFT code, with waves that fade out about a cutoff of 510 eV and end at 561, the one k-point (¼, ¼, ¼) and 0.01 eV of Gaussian smearing. A model of springs sketched routes for this step, with its possible partners and the sides from which they meet. A learned potential followed those, and proposed 3 routes. The meta-GGA r²SCAN took a single point at each one's top, and relaxed the ends of the lowest 1, with all atoms free in a fixed lattice. It ran a climbing-image nudged elastic band of five inner images on 1 of them. That path dipped under an end, so it was run again from the dip. The screened hybrid HSE06 then relaxed that route's ends and band again. The values in the double range-separated hybrid HISS are single points on HSE06's structures. A charge's periodic images are removed by this study's own solution of Komsa and Pasquarello's model for layered dielectrics. In each structure that model's Gaussian charge was moved across the layers by its fitted dipole over that charge, and by 4 Å at most. The dipole was fitted again there, and that correction is the one used unless it gave a lower energy. A band edge is the bulk's in the same functional, lined up by the potential in its layer. Every functional's start, top and end were solved with a search for lower electronic states. This is one step at one site of one model, and another mechanism can be lower. The energies have no vibrations, tunnelling or temperature.", "known_errors": "Against 10 measured activation energies of H₂'s reaction with dangling bonds and of the H's loss, with zero-point terms, HSE06 was 0.35 eV off on average (16% of their size). That missed our marks, but beat predicting no change between like cases. The others' mean misses were: HISS 0.36 eV (17%), r²SCAN 0.39 eV (18%). At the Si and Ge of a channel, its barriers counted from H₂ in the gas were on average 0.33 eV too low (21%), and its energies to free an H atom 0.48 eV too high (18%). Some of the measured barriers count from H₂ dissolved in the oxide, which could move that first error by 0.1 eV (6%) either way. Those are all in Si, SiGe, SiC or SiO₂, and no other material's, passivant's or step's energy was checked. In 162 cases drawn at random, a wider search from another seed found a top over 0.1 eV lower in r²SCAN for 11, by up to 1.05 eV (65% of its barrier). In 124 cases, VASP's r²SCAN barrier on the same structures differed by 0.01 eV on average (0.9%).", "conventions": "The reaction energy is the end's less the start's. Each is this route's own local minimum, with the reactants or the products side by side, and their lowest form can lie well under it. Atoms keep their numbers in the clean stack, but for added ones and the site's own H, which follow those, and z runs across the layers. Each near atom is given in one periodic image, so a bond may cross the cell's edge. An IAO charge is an atom's charge in our DFT code's intrinsic atomic orbitals. This thin cell's gap is wider than the bulk's, so it can hold a carrier on atoms that it would leave in a thick layer.", "bonds_in_HSE06": {"broken": ["Ga59–O220", "O138–H251", "Si165–H250"], "formed": ["Ga52–O138", "Si165–O187", "H250–H251"]}, "barrier_eV": {"HSE06": 1.51, "HISS": 1.7, "r²SCAN": 1.37}, "reverse_barrier_eV": {"HSE06": 1.23, "HISS": 1.39, "r²SCAN": 1.2}, "agreement_of_the_functionals": {"spread_of_the_barrier": "0.33 eV, or 22% of HSE06's barrier", "all_give_the_reaction_energy_one_sign": true}, "paths": {"HSE06": {"distance_along_it_angstrom": [0.0, 0.73, 1.47, 2.22, 3.15, 3.93, 4.87], "uncorrected_energy_eV": [0.0, 0.06, 0.35, 1.48, 0.46, 0.29, 0.22], "lengths_angstrom": {"Ga46–H250": [2.91, 2.98, 3.13, 3.2, 3.04, 3.11, 3.33], "Ga47–H250": [2.77, 2.91, 3.17, 3.34, 2.9, 2.54, 2.54], "Ga52–O138": [2.54, 2.55, 2.62, 2.49, 2.02, 2.0, 1.98], "Ga53–H250": [2.75, 2.73, 2.82, 2.8, 2.68, 2.73, 2.62], "Ga59–O220": [2.1, 2.1, 2.12, 2.17, 2.23, 2.47, 2.93], "O138–H251": [0.96, 0.96, 0.98, 1.4, 2.15, 2.54, 2.97], "Si165–O187": [3.22, 3.05, 2.72, 2.18, 1.78, 1.77, 1.77], "Si165–H250": [1.5, 1.5, 1.49, 1.8, 2.52, 2.77, 2.92], "O235–H251": [2.15, 2.22, 2.38, 2.37, 2.4, 2.56, 2.74], "H250–H251": [2.04, 1.86, 1.52, 0.9, 0.75, 0.75, 0.75]}}, "r²SCAN": {"distance_along_it_angstrom": [0.0, 1.2, 1.47, 2.22, 3.1, 4.34, 4.81], "uncorrected_energy_eV": [0.0, 0.19, 0.32, 1.34, 0.35, 0.11, 0.1], "lengths_angstrom": {"Ga46–H250": [2.87, 3.01, 3.06, 3.14, 2.97, 3.25, 3.29], "Ga47–H250": [2.77, 3.06, 3.17, 3.35, 2.92, 2.52, 2.53], "Ga52–O138": [2.49, 2.52, 2.53, 2.39, 2.01, 1.99, 1.99], "Ga53–H250": [2.75, 2.75, 2.8, 2.79, 2.67, 2.6, 2.59], "Ga59–O220": [2.11, 2.12, 2.12, 2.18, 2.24, 2.58, 2.83], "O138–H251": [0.97, 0.97, 0.98, 1.39, 2.11, 2.86, 2.96], "Si165–O187": [3.21, 2.85, 2.73, 2.19, 1.77, 1.77, 1.77], "Si165–H250": [1.51, 1.5, 1.5, 1.8, 2.5, 2.86, 2.9], "O235–H251": [2.18, 2.32, 2.39, 2.4, 2.41, 2.69, 2.74], "H250–H251": [2.06, 1.69, 1.54, 0.91, 0.75, 0.75, 0.75]}}}, "hydrogen's_vibrations_in_r²SCAN": {"moving_atoms_with_all_others_held": ["H250", "H251"], "harmonic_modes_per_cm": {"start": [656, 863, 936, 1010, 2020, 3585], "top": ["394i", 643, 1016, 1192, 1448, 2099], "end": [292, 330, 367, 484, 657, 4255]}, "zero_point_energy_to_add_eV": {"barrier": {"H": -0.166, "D": -0.117}, "reverse_barrier": {"H": 0.001, "D": 0.001}, "reaction_energy": {"H": -0.167, "D": -0.118}}}, "rates": {"about": "Estimates as (kT/h) exp(−barrier/kT), with any zero-point term above, and with no entropy or tunnelling. They are for atoms that already lie as at that end, so the supply of a reactant isn't in them. A barrier under 0.15 eV has none, nor has a path with no top between its ends, or an end that is held or that lies over a dip. The isotope ratio is from the harmonic partition functions of the modes above. An error of 0.1 eV is a factor of 18 at 125 °C, and of 6 at 400 °C.", "forward at 125 °C": {"log10_per_second": {"HSE06": -4.1, "HISS": -6.5, "r²SCAN": -2.3}, "spread_in_decades": 4.2, "rate_over_that_with_D_for_every_moving_H": 4.4}, "forward at 400 °C": {"log10_per_second": {"HSE06": 3.1, "HISS": 1.7, "r²SCAN": 4.1}, "spread_in_decades": 2.4, "rate_over_that_with_D_for_every_moving_H": 2.6}, "reverse at 125 °C": {"log10_per_second": {"HSE06": -2.7, "HISS": -4.7, "r²SCAN": -2.3}, "spread_in_decades": 2.4, "rate_over_that_with_D_for_every_moving_H": 1.9}, "reverse at 400 °C": {"log10_per_second": {"HSE06": 3.9, "HISS": 2.7, "r²SCAN": 4.2}, "spread_in_decades": 1.5, "rate_over_that_with_D_for_every_moving_H": 1.9}}, "electrons_in_HSE06": {"gap of β-Ga₂O₃, eV": 4.19, "start": {"iao_charges": {"H250": -0.24, "H251": 0.37, "Si165": 1.65, "Ga46": 1.12, "Ga53": 1.14, "Ga47": 1.12, "O235": -0.88}}, "top": {"iao_charges": {"H251": 0.22, "Si165": 1.77, "Ga46": 1.14, "Ga53": 1.14, "Ga47": 1.13, "O235": -0.88}}, "end": {"iao_charges": {"H250": 0.09, "H251": -0.02, "Si165": 1.84, "Ga46": 1.13, "Ga53": 1.13, "Ga47": 1.11, "O235": -0.88}}}, "ends_in_HSE06": {"start": [{"atom": "H250", "bonds_angstrom": {"Si165": 1.503}}, {"atom": "H251", "bonds_angstrom": {"O138": 0.963}}, {"atom": "Si165", "bonds_angstrom": {"H250": 1.503, "O227": 1.603, "O189": 1.613, "O235": 1.644}, "bond_angles_degrees": [102.2, 104.8, 106.5, 110.9, 111.0, 120.1]}, {"atom": "Ga46", "bonds_angstrom": {"O108": 1.851, "O142": 1.917, "O113": 1.925, "O102": 1.995, "O129": 2.156}}, {"atom": "Ga53", "bonds_angstrom": {"O95": 1.809, "O116": 1.868, "O138": 1.898, "O137": 1.912, "O113": 2.283}}, {"atom": "Ga47", "bonds_angstrom": {"O103": 1.843, "O125": 1.859, "O116": 1.964, "O144": 2.033, "O102": 2.045}}, {"atom": "O235", "bonds_angstrom": {"Si165": 1.644, "Si152": 1.649}, "bond_angles_degrees": [149.0]}], "end": [{"atom": "H250", "bonds_angstrom": {"H251": 0.752}}, {"atom": "H251", "bonds_angstrom": {"H250": 0.752}}, {"atom": "Si165", "bonds_angstrom": {"O189": 1.604, "O235": 1.605, "O227": 1.616, "O187": 1.774}, "bond_angles_degrees": [101.1, 107.8, 108.5, 109.0, 113.2, 116.3]}, {"atom": "Ga46", "bonds_angstrom": {"O108": 1.851, "O113": 1.921, "O142": 1.932, "O102": 2.018, "O129": 2.096}}, {"atom": "Ga53", "bonds_angstrom": {"O95": 1.835, "O138": 1.846, "O116": 1.922, "O137": 1.952, "O113": 2.212}}, {"atom": "Ga47", "bonds_angstrom": {"O103": 1.837, "O125": 1.859, "O116": 1.985, "O102": 2.012, "O144": 2.097}}, {"atom": "O235", "bonds_angstrom": {"Si165": 1.605, "Si152": 1.673}, "bond_angles_degrees": [170.0]}]}, "near_atoms_in_HSE06_angstrom": {"start": {"H251": [-0.08, 0.8, -0.21], "H250": [0.2, -1.22, -0.05], "O138": [-0.43, 1.32, -0.93], "Si165": [0.38, -1.02, 1.43], "Ga53": [-1.04, 0.01, -2.17], "O235": [1.18, 0.41, 1.49], "O137": [-2.4, -0.53, -0.94], "O129": [2.24, 1.05, -0.8], "Si152": [1.82, 1.71, 0.7], "O189": [-1.1, -0.89, 2.06], "Ga58": [-1.33, 2.84, 0.05], "O185": [0.73, 2.92, 0.69], "O113": [1.07, 0.33, -2.97], "Ga46": [2.33, -0.75, -1.98], "O227": [1.11, -2.36, 1.94], "Ga52": [1.57, 2.15, -2.25], "O203": [-1.83, 2.36, 1.7], "O116": [-0.89, -1.66, -2.98], "O142": [3.02, -1.73, -0.49], "Ga59": [-3.49, 0.75, -0.12], "Ga47": [-0.19, -3.19, -1.96], "O95": [-1.84, 1.16, -3.32], "O125": [-1.81, -3.31, -1.06], "O220": [-3.49, 0.23, 1.91], "O102": [1.68, -2.56, -2.51], "Ga54": [-3.11, -2.13, -1.74], "O246": [3.17, 2.38, 1.27], "O144": [0.86, -4.14, -0.5], "Ga56": [2.51, -3.46, -0.86], "O187": [1.51, -0.81, 4.44], "Si181": [1.53, -3.69, 2.78], "O108": [3.85, -0.27, -2.91], "Ga50": [4.59, 1.31, -2.1], "O103": [-0.66, -4.61, -3.04], "Ga48": [-2.29, -5.03, -1.85]}, "top, those over 0.1 Å from the start": {"H251": [0.0, 0.0, 0.0], "H250": [0.16, -0.82, 0.33], "O138": [1.12, -0.8], "Si165": [0.57, -0.8, 2.08], "Ga53": [-1.04, 0.0, -2.06], "O235": [1.43, 0.53, 1.81], "O129": [2.34, 1.01, -0.7], "O189": [-1.0, -0.74, 2.41], "Ga58": [-1.18, 2.64, 0.01], "O113": [1.17, 0.3, -2.95], "Ga52": [1.57, 2.07, -2.16], "O246": [3.23, 2.48, 1.28], "O187": [1.21, -0.81, 4.17]}, "end, those over 0.1 Å from the start": {"H251": [0.38, -1.25, -0.19], "H250": [-0.34, -1.46, -0.12], "O138": [-0.25, 1.49, -1.14], "Si165": [0.69, -0.84, 2.54], "Ga53": [-0.94, 0.1, -2.14], "O235": [1.37, 0.39, 1.77], "O129": [2.28, 0.94, -0.72], "Si152": [1.87, 1.63, 0.76], "O189": [-0.92, -0.78, 2.54], "Ga58": [-1.2, 2.69, -0.04], "O185": [0.81, 2.87, 0.78], "O227": [1.15, -2.32, 2.07], "Ga52": [1.37, 2.1, -2.09], "Ga59": [-3.57, 0.82, -0.47], "O220": [-3.39, 0.26, 2.4], "O246": [3.27, 2.29, 1.27], "O187": [1.26, -0.82, 4.22], "Ga50": [4.52, 1.32, -2.17]}}, "run_times": ["r²SCAN relaxation in our DFT code (249 atoms): 51 s on 16 vCPUs (AMD EPYC).", "r²SCAN single point with a search for lower states in our DFT code, 4 runs (249 to 250 atoms): 101 to 294 s each on 16 vCPUs (AMD EPYC, Intel Xeon).", "sketches of the reaction's routes from a model of springs: 6 s on 2 vCPUs (AMD EPYC).", "searches for saddles and their ends with a learned potential, and not DFT (250 atoms): 37 s on one shared H100.", "r²SCAN single point in our DFT code, 3 runs (250 atoms): 64 to 89 s each on 16 vCPUs (Intel Xeon).", "r²SCAN relaxation of a reaction's end in our DFT code, 4 runs (250 atoms): 114 to 235 s each on 16 vCPUs (AMD EPYC, AMD EPYC 9755, Intel Xeon).", "r²SCAN elastic band in our DFT code, 2 runs (250 atoms): 1,211 to 2,581 s each on 16 vCPUs (AMD EPYC, AMD EPYC 9755).", "HSE06 relaxation in our DFT code (249 atoms): 293 s on 16 vCPUs (AMD EPYC).", "HSE06 single point with a search for lower states in our DFT code (249 atoms): 37 s on one H200.", "HSE06 relaxation of a reaction's end in our DFT code, 2 runs (250 atoms): 418 to 560 s each on 16 vCPUs (AMD EPYC).", "HSE06 elastic band in our DFT code (250 atoms): 5,276 s on 32 vCPUs (AMD EPYC 9755).", "HSE06 single point with a search for lower states in our DFT code, 3 runs (250 atoms): 672 to 1,860 s each on 32 vCPUs (AMD EPYC, Intel Xeon).", "HISS single point with a search for lower states in our DFT code, 3 runs (250 atoms): 744 to 884 s each on 32 vCPUs (AMD EPYC).", "HISS single point with a search for lower states in our DFT code (249 atoms): 61 s on one H100.", "r²SCAN displacements of hydrogen in our DFT code, 3 runs (250 atoms): 338 to 533 s each on 16 vCPUs (AMD EPYC, AMD EPYC 9755, Intel Xeon)."]}